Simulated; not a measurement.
{"formula": "HfAu2Zn", "space_group": "P6_3/mmc", "property": "orbital make-up of the electronic states", "method": {"name": "r²SCAN, with Löwdin's projections of the states", "program": "our DFT code", "known_error": "In our tests on 61 crystals, our DFT code and VASP agreed within 0.05 eV on a centre and 1 point on a share nine times in ten, but another choice of orbitals often changes a share by 10 to 60% of itself, and typically moves a centre by 0.1 eV, or by 0.3 for an early metal's d and 0.7 for a metal's p."}, "notes": ["Our DFT code projects the states on free atoms' orbitals, made orthogonal by Löwdin's method, and our own script averages over energy, so counts and shares are approximate.", "A shell's centre is the mean energy of the middle 80% of its filled states, over all its element's atoms, and its marks are the means around their 10% and 90% points. Its count includes its share of the bonds, so a formally empty shell has one too.", "In our tests against measurement (in arXiv:1505.05245 and arXiv:2007.11150), r²SCAN put the d states of Zn and Cd 1.6 to 3.2 eV too high.", "Energies are from the Fermi level, and states are counted down to −12 eV, or −17 for Hf 5d and Zn 3d. A shell may have gaps between its marks, so its centre is a mean and needn't be a level. Weight in a distant band can pull a mark far out, and the centre too.", "Densities of states are of both spins, and are converged to about 5%, except beside narrow peaks and in dips. Those at the Fermi level are averaged over about 0.1 eV, so beside a steep edge they take in its tail.", "The rest of the states lies in shells that aren't named, such as most elements' outer s, or in no orbital, as between the atoms. Most metals' empty p shells aren't projected on, so their neighbours' counts and shares take in part of that weight.", "These states are calculated without spin–orbit coupling, which would split Au 5d and Hf 5d."], "caution": "The crystal's structure or ground state is in some doubt; see the notes after the results.", "values": {"filled_shells": {"Hf 5d": {"electrons_per_atom": 3.2, "centre_eV": -3.02, "lower_mark_eV": -7.2, "upper_mark_eV": -0.4}, "Au 5d": {"electrons_per_atom": 9.6, "centre_eV": -5.71, "lower_mark_eV": -7.4, "upper_mark_eV": -4.1}, "Zn 3d": {"electrons_per_atom": 10.0, "centre_eV": -7.79, "lower_mark_eV": -8.2, "upper_mark_eV": -6.5}}, "states_at_the_fermi_level_per_eV_per_atom": 0.56, "mean_states_per_eV_per_atom_in_ranges_from_the_fermi_level": {"−1.5 to 0 eV": 0.4, "−0.3 to 0 eV": 0.35, "0 to 0.3 eV": 0.53, "0 to 1.5 eV": 0.37}, "shares_at_the_fermi_level_percent": {"Hf 5d": 63, "Au 5d": 13, "the rest": 24}, "states_at_the_fermi_level_per_eV_per_atom_of_its_element": {"Hf 5d": 1.41, "Au 5d": 0.15, "Zn 3d": 0.007}}, "structure": {"cell": {"a": 4.426, "c": 8.506}, "sites": [["Hf", "2c", "1/3", "2/3", 0.25], ["Au", "4f", "1/3", "2/3", 0.5877], ["Zn", "2a", 0, 0, 0]], "relaxed_in": "r²SCAN", "starting_structure": "a calculated one from the Open Quantum Materials Database"}, "ground_state": {"method": "r²SCAN", "program": "our DFT code", "energy_above_hull_meV_per_atom": 30, "magnetic_order": "none"}, "notes_on_the_results": {"notes": ["Within 1.5 eV of the Fermi level the density of states, per eV and atom and averaged over about 0.1 eV, is highest (0.59) at −0.90 eV. It stays above half of that from −2.28 to −0.58 eV, which reaches beyond those 1.5 eV. Within 1.5 eV of the Fermi level it is lowest (0.19) at −0.35 eV.", "The remaining notes are on the crystal's structure and ground state.", "Another structure of this formula, one from the Materials Project in space group Fm-3m, lies 20 meV per atom below the crystal."]}, "run_times": {"this_property": ["Our DFT code, r²SCAN single point with density of states (8 atoms, 324 k-points, 2,312-point k-mesh for the density of states): 63 s on 4 vCPUs (Intel Xeon)."]}}